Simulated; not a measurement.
{"formula": "TaVPt2", "space_group": "P4/mmm", "property": "electric field gradients and quadrupole couplings", "method": {"name": "r²SCAN", "program": "dft", "known_error": "These runs use the DFT code's usual PAW data, as the ground state did."}, "notes": ["The gradients are for atoms at rest. Vzz is the tensor's principal value of largest size. A coupling is the size of eQVzz/h, for the isotope's tabulated quadrupole moment Q (Stone, IAEA, INDC(NDS)-0833, 2021).", "Spin–orbit coupling is left out, which can move the gradients at and beside Ta and Pt. In our tests it moved some heavy elements' by next to nothing, and Bi's in Bi₂Se₃ by over half.", "We haven't compared a gradient at Pt with measurement, so the known error doesn't cover it.", "The gradients are those of the magnetic state, whose order, uneven filling of the orbitals or slight distortion can give a site a gradient or an asymmetry that the structure's symmetry forbids. Where it makes a site's atoms differ, the largest is given. An NQR line leaves out the hyperfine field of that order, which would split it."], "caution": "Some of these results are doubtful; see the notes after them.", "structure": {"cell": {"a": 3.886, "c": 4.018}, "sites": [["Ta", "1a", 0, 0, 0], ["V", "1c", 0.5, 0.5, 0], ["Pt", "2e", 0, 0.5, 0.5]], "relaxed_in": "r²SCAN", "starting_structure": "a calculated one from the Alexandria database"}, "values": {"sites": {"Ta": {"Vzz_1e21_V_per_m2": -1.14, "asymmetry": 0.0, "isotope": "181Ta", "quadrupole_coupling_size_MHz": 87.4, "highest_NQR_line_MHz": 18.7}, "V": {"Vzz_1e21_V_per_m2": 1.03, "asymmetry": 0.0, "isotope": "51V", "quadrupole_coupling_size_MHz": 1.3, "highest_NQR_line_MHz": 0.278}, "Pt": {"Vzz_1e21_V_per_m2": -12.9, "asymmetry": 0.06, "Vzz_axis": "along c"}}}, "ground_state": {"method": "r²SCAN", "program": "dft", "energy_above_hull_meV_per_atom": 19, "magnetic_order": "antiferromagnetic"}, "notes_on_the_results": {"notes": ["By Löwdin's projections in the DFT code, Pt's d orbitals hold 8.83 electrons, and dxy + dx²−y² − (dxz + dyz)/2 − dz² is 0.00, with z along the axis of Vzz. These counts move charge from anions to cations, so they compare only between sites with like neighbours, and to about 0.03 electron. A positive imbalance makes Vzz more positive, but uneven p orbitals, which aren't counted, often outweigh it.", "The gradient at Pt is what is left of large parts that cancel.", "At Ta and V, a coarser mesh of k-points may change the gradient by up to a quarter, or by 0.04 × 10²¹ V/m² where it is small.", "The remaining notes are on the crystal's structure and ground state.", "Only some starts reach its moments, and DFT often gives such a metal moments that the real one lacks, so this one's may not be real."]}, "run_times": {"this_property": ["r²SCAN single point with electric field gradients (8 atoms, 15×15×15 k-mesh, spin-polarised): 80 s on 16 vCPUs (Intel Xeon).", "r²SCAN single point with electric field gradients on a coarser k-mesh as a check (8 atoms, 1,600 k-points, spin-polarised): 2.7 min on 4 vCPUs (Intel Xeon).", "r²SCAN single point (8 atoms, 12×12×12 k-mesh, spin-polarised): 46 s on 16 vCPUs (AMD EPYC).", "Together these used 45 vCPU-minutes."]}}